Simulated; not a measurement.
{"formula": "BaPdSbO6", "space_group": "P312", "property": "magnetic ground state among collinear orders", "method": {"name": "r²SCAN", "program": "dft", "known_error": "On oxides and halides that come out as metals without a U in our tests, it told rightly whether a magnet has a net moment or is an antiferromagnet in 25 of 44, and gave moments to 32 of 38 that have no magnetic order. Its competing phases and elements may have used any of our builds. Put on one zero, their energies agreed within 0.13 meV per atom in nine of ten, but about one magnetic run in fifty ended in another state."}, "notes": ["The moments are spins alone, and a site's is that within a sphere whose radius is about 0.4 of its atom's shortest bond.", "The values with spin–orbit coupling rest on a further run, with no atom moved and the spins started along c. All the others leave it out.", "Without a U, r²SCAN can turn an insulating oxide or halide with moments into a metal.", "r²SCAN can give a metal moments that are too large, or that the real one lacks, and can choose the wrong order."], "caution": "Some of these results are doubtful; see the notes after them.", "values": {"magnetic_order": "ferromagnetic", "kind_of_order_is_decided_in_this_method": false, "net_moment_μB_per_formula_unit": 1.0, "magnetisation_T": 0.083, "site_moments_μB": {"Pd": 0.25, "O": 0.11}, "spin_polarisation_at_fermi_level_percent": -100, "whole_band_gap_of_the_insulating_spin_eV": 2.23, "with_spin_orbit": {"sizes_of_spin_moments_μB": {"Pd": 0.25}, "net_spin_moment_μB_per_formula_unit": 0.99}, "without_it_on_the_same_k_points": {"sizes_of_spin_moments_μB": {"Pd": 0.25}, "net_spin_moment_μB_per_formula_unit": 1.0}, "list_of_orders": [{"order": "parallel spins", "energy_meV_per_magnetic_atom": 0}, {"order": "spins opposed in none of the Pd–Pd pairs at 5.25 Å and all at 5.84 Å", "energy_meV_per_magnetic_atom": 4.9}, {"order": "spins opposed in 1/3 of the Pd–Pd pairs at 5.25 Å and none at 5.84 Å", "energy_meV_per_magnetic_atom": 19.9}, {"order": "spins opposed in 2/3 of the Pd–Pd pairs at 5.25 Å and all at 5.84 Å", "energy_meV_per_magnetic_atom": 28}]}, "structure": {"cell": {"a": 5.254, "c": 5.843}, "sites": [["Ba", "1a", 0, 0, 0], ["Pd", "1d", "1/3", "2/3", 0.5], ["Sb", "1f", "2/3", "1/3", 0.5], ["O", "6l", 0.0021, 0.381, 0.6909]], "relaxed_in": "r²SCAN", "starting_structure": "a calculated one from the Alexandria database"}, "ground_state": {"method": "r²SCAN", "program": "dft", "energy_above_hull_meV_per_atom": 103}, "notes_on_the_results": {"notes": ["By their coarse meshes of k-points, the list's energies can be several meV off.", "The polarisation is averaged over about 0.1 eV, and is negative since it favours the minority spin.", "The magnetic order is undecided, since the lowest states are too close to rank with confidence. The values are for one of them.", "This is the lowest state found from eight collinear starts. The list's distances and energies, per Pd, are from rougher runs with fewer k-points, on the structure relaxed from parallel spins. The list leaves out further states, from +32 up.", "The Pd ions lie on a symmetry axis and, by a rough count from the net moment, may have their d level partly filled. Uniform strains that split it led to no clearly lower state, but no run started from a Jahn–Teller distortion that alternates from ion to ion. So r²SCAN could have missed a gap that needs such a distortion, or an order of the orbitals or charges.", "It is a half-metal, with its gap in the majority spin."]}}